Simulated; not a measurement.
{"formula": "TeI4", "space_group": "I4_1/amd", "property": "relaxed structure and ground state", "method": {"name": "rev-vdW-DF2", "program": "VASP 6.6.1", "in_general": "The crystal is relaxed with density functional theory in VASP, a plane-wave PAW code, using rev-vdW-DF2, a nonlocal van der Waals functional, with spin. DFT starts from a learned potential's guess (PET-MAD or PET-OMat) where that lies near the starting structure, and from the starting structure too where the guess goes far. A few collinear magnetic orders are tried wherever a moment survives, and the relaxation keeps the starting symmetry unless such an order lowers it. All this is at 0 K, for perfectly ordered crystals, without zero-point energy, spin–orbit coupling or a Hubbard U. VASP gives the energies, forces and stresses, and our own optimiser moves the atoms and the cell, with the stress corrected for the finite cutoff.", "caveats": ["Spin–orbit coupling, which is left out, may narrow this gap. In our tests on 207 iodides, pooled over methods from PBE and r²SCAN to hybrids and G₀W₀, it took 0.2 eV off the gap in the median, and up to 0.5."]}, "values": {"volume_Å3_per_atom": 41.71, "density_g_per_cm3": 5.06, "formation_energy_eV_per_atom": -0.095, "band_gap_eV": 1.36, "least_direct_gap_eV": 1.4, "magnetic_order": "none"}, "structure": {"origin_choice": 2, "cell": {"a": 16.862, "c": 11.734}, "sites": [["Te", "16h", 0, 0.1104, 0.229], ["I", "16h", 0, 0.1193, 0.5062], ["I", "16h", 0, 0.1262, -0.0085], ["I", "32i", 0.1255, 0.0001, 0.2408]], "relaxed_in": "rev-vdW-DF2", "starting_structure": "a calculated one from the Materials Project", "before_relaxation": {"space_group": "I4_1/amd", "origin_choice": 2, "cell": {"a": 17.337, "c": 12.095}, "sites": [["Te", "16h", 0, 0.1116, 0.23], ["I", "16h", 0, 0.124, 0.5014], ["I", "16h", 0, 0.1259, 0.0015], ["I", "32i", 0.1201, 0.0045, 0.2399]]}}, "notes_on_the_results": {"notes": ["Relaxed TeI₄: space group I4_1/amd, 40 atoms in the primitive cell, 41.71 Å³ per atom, 5.06 g/cm³", "Neighbours: Te has 6 I (3 at 2.80 to 2.82 and 3 at 3.23 to 3.26 Å). I1 has 3 Te (2 at 3.23 and 1 at 3.26 Å). I2 has 1 Te at 2.80 Å. I3 has 1 Te at 2.82 Å.", "The strongest bonds, judged by their lengths, form separate Te₄I₁₆ groups, and the shortest contact between those is I–I at 4.02 Å.", "Formation energy: −0.095 eV per atom, from trigonal Te (space group P3_121) and solid I₂ (space group Cmce).", "Magnetism: no moments survive from a start with parallel spins.", "Band gap (rev-vdW-DF2): 1.36 eV, indirect, from Γ to a point near k = (0, 0, 0.6). The least direct gap is 1.40 eV, at a point near k = (1, 0, 0.07). Spin–orbit coupling, which is left out, may narrow this gap. In our tests on 207 iodides, pooled over methods from PBE and r²SCAN to hybrids and G₀W₀, it took 0.2 eV off the gap in the median, and up to 0.5. Here k is in the reciprocal axes of the conventional cell."]}, "run_times": {"this_calculation": ["The learned potential PET-MAD, first guess at the structure, which DFT may not use (40 atoms): 12 s on 4 vCPUs (AMD EPYC).", "VASP, rev-vdW-DF2 single point (40 atoms, 4 k-points, spin-polarised, light settings): 6.6 min on 32 vCPUs (AMD EPYC).", "The learned potential PET-OMat, finite-difference Hessian to precondition DFT's relaxation, 2 runs (40 atoms): 11 to 12 s each on 4 vCPUs (AMD EPYC).", "VASP, rev-vdW-DF2 relaxation, 2 runs (40 atoms): 14 min (3×3×3 k-mesh, 3 steps) and 22 min (4 k-points, 5 steps) on 32 vCPUs (AMD EPYC).", "VASP, rev-vdW-DF2 single point with band energies (40 atoms, 2×2×2 k-mesh, bands at 174 k-points): 43 min on 32 vCPUs (AMD EPYC).", "Together these used 46 vCPU-hours."]}}